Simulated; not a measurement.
{"formula": "CaSi7N10", "space_group": "Pc", "property": "spin–orbit splittings at the band edges", "method": {"name": "r²SCAN with spin–orbit coupling", "program": "dft", "known_error": "In our tests on 11 semiconductors with no atom heavier than tellurium, r²SCAN's split-off energies were typically 5% under the measured ones (in Carrier and Wei, arXiv:cond-mat/0403409), while its gaps are usually too narrow, and its spin splittings have had only one test against measurement (Sakano et al., arXiv:1205.3005)."}, "notes": ["The bands, and so the gap, were made self-consistent with spin–orbit coupling, with no atom moved.", "Coordinates of k are in the reciprocal axes of the conventional cell.", "The remaining notes are on the crystal's structure and ground state.", "The gap in r²SCAN is typically 20 to 30% too narrow, by our tests."], "structure": {"cell": {"a": 6.811, "b": 6.754, "c": 9.602, "beta": 105.55}, "sites": [["Ca", "2a", -0.0026, 0.0087, -0.0032], ["Si", "2a", 0.0594, 0.3735, 0.3113], ["Si", "2a", 0.246, 0.369, 0.63], ["Si", "2a", 0.3701, 0.0238, 0.2949], ["Si", "2a", 0.4254, 0.371, 0.9337], ["Si", "2a", 0.5564, 0.0251, 0.6047], ["Si", "2a", 0.6133, 0.3791, 0.238], ["Si", "2a", 0.7995, 0.3963, 0.5471], ["N", "2a", 0.0244, 0.3765, 0.4896], ["N", "2a", 0.1563, 0.1502, 0.288], ["N", "2a", 0.2079, 0.4214, 0.7975], ["N", "2a", 0.3408, 0.1339, 0.6449], ["N", "2a", 0.413, 0.4613, 0.098], ["N", "2a", 0.4565, 0.1182, 0.95], ["N", "2a", 0.5868, 0.1298, 0.2555], ["N", "2a", 0.6231, 0.4979, 0.397], ["N", "2a", 0.7522, 0.1641, 0.5928], ["N", "2a", 0.8312, 0.4229, 0.1831]], "relaxed_in": "r²SCAN", "starting_structure": "a calculated one from the Materials Project"}, "values": {"r²SCAN_gap_without_the_coupling_eV": 4.3, "r²SCAN_gap_with_the_coupling_eV": 4.3, "valence_top_at": "zone-boundary point k = (0.5, 0, 0)", "conduction_bottom_at": "Γ", "valence_spin_splitting_meV": 0, "valence_spin_splitting_coefficient_α_eV_Å": "under 0.05", "conduction_spin_splitting_meV": 0, "conduction_spin_splitting_coefficient_α_eV_Å": "under 0.05"}, "ground_state": {"method": "r²SCAN", "program": "dft", "energy_above_hull_meV_per_atom": 54, "magnetic_order": "none"}, "notes_on_the_results": {"notes": ["Without the coupling, neither edge is a threefold level that lies clear of the other bands, so no split-off energy is given.", "Spins at the valence edge: the band's two branches lie within 1 meV of each other. Near the zone-boundary point k = (0.5, 0, 0) they have no splitting that is linear in k, or one with a coefficient under 0.05 eV Å.", "Spins at the conduction edge: the band's two branches lie within 1 meV of each other. Near Γ they have no splitting that is linear in k, or one with a coefficient under 0.05 eV Å."]}, "run_times": {"this_property": ["r²SCAN+SOC single point with band energies (36 atoms, 24 k-points, with a search for the band edges over many further k-points): 2.9 min on 16 vCPUs (AMD EPYC)."]}}